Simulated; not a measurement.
{"material": "amorphous SiO₂/largely crystalline HfO₂ with an oxide layer of 50% Ge and 50% Zr", "family": "dipole layers between amorphous silica and largely crystalline hafnia", "design": {"dopant": "Ge", "codopant": "Zr", "share": 50}, "added_cations_1e14_per_cm2": {"Ge": 3.63, "Zr": 3.63}, "method": "Learned potentials made this structure. NEP89 quenched the two films, and PET-MAD relaxed them, and then, with every mass set to 25 u, melted the middle of the stack at 5000 K, held it at 3200 K for 4.5 ps, cooled it to 1400 K in 9 ps and then to 100 K, and relaxed it. r²SCAN at 500 eV (PAW, Γ point, dipole correction) then relaxed it for up to 12 steps, towards 0.12 eV/Å. Atoms tagged 0 stayed where the potentials put them, and those tagged 2 moved as one body. The undoped stacks' and crystalline oxides' values were calculated beforehand in the DFT code, with the same PAW files. A threshold shift is the vacuum step of a blank, which is the same stack with a layer of HfO₂, less this stack's.", "check_against_measurements": "This method missed its check: for six elements, differences between mean shifts were 0.32 V off, where 0.25 was allowed and predicting no change gives 0.44. That supports a large change's direction, and not its size. The other quantities are unchecked. No measured shift was compared for Ge. No measured shift was compared for Zr.", "limits": "There is no silicon channel, gate metal or fixed charge, and the layer was put at the interface by hand. The potentials have no explicit long-range electrostatics. PET-MAD's energies favour large dipoles more than r²SCAN's do, so it probably exaggerates differences between layers. The slab's free faces can set its gap. The melt's height is fixed by an assumed volume for each oxide, which the added thickness mostly repeats.", "note": "This is one small glass. Its step scatters from glass to glass by 0.6 to 1.2 V, depending on the layer, so only the mean of many is a prediction. A state's shares are as the DFT code divides it among the atoms, and another division would give other shares.", "zero_of_the_shifts": "The blank only adds HfO₂ to HfO₂, which should shift nothing, yet its vacuum step lies 0.26 ± 0.05 V from that of the stack with no layer, for an unknown cause. So the zero of these shifts is unsure by about that much, and those from the blank were mostly more negative than the measured ones. This layer's mean shift is negative from the blank and positive from the stack with no layer, so the calculation doesn't show which way it moves a threshold.", "threshold_shift_of_all_cells_V": {"mean": -0.046, "standard_error": 0.062, "cells": 127, "mean_from_the_stack_with_no_layer": 0.218}, "r2SCAN": {"vacuum_step_hafnia_less_silica_eV": -1.817, "slab_gap_eV": 4.19, "highest_filled_state_shares": {"O": 0.95, "Si": 0.01, "Hf": 0.03, "Ge": 0.0, "Zr": 0.0}, "lowest_empty_state_shares": {"O": 0.45, "Si": 0.01, "Hf": 0.15, "Ge": 0.15, "Zr": 0.23}, "threshold_shift_V": -0.127, "largest_force_left_eV_per_angstrom": 0.1, "dopants": {"Ge": {"effective_coordination_number": 4.27, "oxygen_bond_angstrom": 1.781, "share_of_its_oxygens_on_Si": 0.31, "share_of_its_oxygens_on_Hf": 0.44}, "Zr": {"effective_coordination_number": 5.41, "oxygen_bond_angstrom": 2.089, "share_of_its_oxygens_on_Si": 0.32, "share_of_its_oxygens_on_Hf": 0.53}}, "Si_O_Si_bridges": 42, "oxygens_on_one_Si": 12, "O_O_bonds": 0}, "structure_from_the_learned_potentials": {"cell_angstrom": [10.5, 10.5, 29.0], "elements": "O O O O O Si Si O Si Si Si Si O O O O O O Si O O O Si O Si Si O Si Si O O O O O O Si O O O O Si O O O O Si Si Si O O O Si Si Si O O O O O O O Si O O O Si O O Si Si O O Hf Hf O Hf Hf O Hf O O O O O Hf O O O O Hf O O Hf Hf Hf Hf Hf O Hf O O Hf Hf O O O O O O O O Hf O O Hf O Hf O O O O O Hf O O Hf O O O O O Hf O O O O Hf O Hf O O O Hf O O Ge O O O O O O Zr Ge O O O Zr Ge O O Ge O Zr O O O Zr", "tags": "111000101010110100111100010011000101110011101011010100111101110001110000212121122211121111122121111122212111222222222221211111122122211121121222111111111111111111111111", "positions_angstrom": [[8.983, 9.949, 10.433], [1.709, 7.663, 10.073], [4.855, 2.51, 12.593], [3.056, 2.138, 5.226], [9.836, 2.84, 7.519], [6.588, 8.017, 8.476], [9.579, 6.93, 12.302], [6.633, 6.939, 7.272], [3.046, 8.218, 9.373], [5.746, 5.693, 6.784], [6.654, 3.715, 10.784], [9.728, 3.36, 5.965], [10.223, 8.236, 8.737], [0.724, 0.069, 11.584], [7.892, 8.933, 8.321], [2.696, 8.767, 12.761], [4.562, 0.267, 6.394], [6.863, 2.815, 7.459], [7.114, 6.032, 10.868], [0.145, 2.444, 12.378], [7.344, 2.619, 11.741], [6.655, 7.25, 9.904], [1.737, 2.535, 6.06], [1.404, 1.349, 7.136], [3.181, 6.99, 6.639], [0.386, 6.935, 9.484], [0.522, 5.616, 8.468], [4.098, 9.515, 7.26], [9.702, 10.013, 11.874], [3.842, 6.41, 12.656], [2.936, 9.624, 8.412], [5.341, 8.984, 8.149], [10.031, 4.957, 6.09], [3.003, 1.6, 14.302], [1.696, 6.51, 6.238], [1.011, 1.647, 11.225], [4.098, 8.247, 10.623], [1.43, 8.103, 15.581], [3.284, 7.019, 8.274], [5.412, 4.876, 8.145], [3.99, 7.959, 12.239], [0.602, 1.801, 9.65], [7.799, 4.718, 10.094], [1.871, 3.975, 6.828], [6.236, 0.328, 13.384], [6.883, 3.196, 5.864], [3.302, 2.557, 13.016], [5.515, 9.646, 14.2], [3.531, 8.483, 6.137], [3.016, 4.098, 13.454], [0.426, 2.668, 5.104], [4.04, 5.312, 13.832], [5.512, 3.273, 8.259], [0.095, 1.511, 8.092], [10.149, 6.452, 10.843], [7.982, 6.606, 12.122], [2.522, 2.072, 11.644], [10.193, 6.272, 13.651], [6.562, 4.777, 5.735], [5.301, 8.494, 13.07], [8.989, 0.581, 12.896], [9.227, 9.514, 8.892], [9.449, 0.382, 7.994], [4.343, 6.039, 6.059], [8.344, 2.953, 5.257], [10.071, 1.593, 13.656], [5.664, 2.887, 9.796], [5.901, 5.056, 11.417], [0.892, 5.282, 6.93], [4.426, 1.811, 6.017], [4.299, 2.592, 7.44], [5.72, 2.302, 5.169], [7.317, 1.836, 23.466], [0.397, 0.77, 19.756], [2.064, 0.692, 23.885], [0.345, 6.369, 19.591], [3.816, 1.843, 23.465], [5.501, 7.415, 19.746], [0.189, 1.188, 16.451], [2.061, 5.946, 23.893], [0.313, 3.096, 21.887], [9.064, 8.386, 23.835], [5.393, 4.871, 20.235], [8.963, 5.079, 16.272], [3.724, 1.092, 19.833], [5.568, 0.692, 23.889], [5.55, 10.056, 20.263], [3.892, 10.419, 18.152], [2.111, 10.267, 20.31], [7.22, 1.03, 20.02], [9.045, 0.152, 20.298], [0.311, 5.621, 22.078], [3.811, 7.096, 23.463], [1.81, 8.65, 17.593], [9.064, 9.754, 22.356], [5.87, 3.629, 18.728], [7.476, 6.54, 19.892], [5.465, 2.087, 20.119], [9.028, 3.958, 18.23], [7.428, 2.974, 17.017], [9.061, 5.944, 23.896], [0.313, 1.839, 23.466], [5.565, 9.757, 22.36], [7.306, 5.232, 18.417], [5.563, 5.948, 23.892], [2.108, 5.004, 20.248], [7.719, 2.804, 19.354], [10.124, 2.141, 18.251], [7.316, 0.371, 22.068], [5.563, 3.134, 23.84], [9.064, 3.131, 23.848], [2.063, 9.76, 22.357], [2.06, 8.387, 23.829], [0.313, 8.347, 21.876], [7.314, 7.093, 23.465], [0.313, 0.374, 22.07], [9.063, 4.503, 22.373], [7.323, 3.094, 21.887], [5.56, 8.388, 23.835], [0.501, 0.386, 14.36], [3.814, 8.348, 21.877], [0.451, 4.765, 18.221], [2.207, 3.713, 18.386], [3.53, 5.398, 18.169], [9.801, 8.538, 12.507], [5.464, 9.069, 18.487], [1.874, 2.535, 16.762], [7.318, 8.343, 21.879], [3.813, 5.62, 22.08], [3.493, 5.959, 15.275], [3.817, 0.374, 22.073], [5.564, 4.508, 22.37], [2.065, 3.134, 23.84], [0.482, 10.095, 18.162], [7.186, 8.125, 17.958], [1.982, 2.2, 19.688], [0.312, 7.095, 23.462], [9.179, 4.932, 20.135], [3.724, 6.381, 19.993], [9.062, 0.687, 23.886], [9.175, 7.437, 19.819], [7.316, 5.62, 22.079], [2.061, 4.507, 22.369], [3.815, 3.096, 21.883], [6.494, 9.29, 15.474], [7.226, 1.206, 16.627], [5.349, 4.472, 16.811], [5.55, 4.817, 14.12], [4.042, 2.581, 18.17], [2.154, 7.557, 19.449], [0.38, 7.22, 17.665], [7.286, 2.765, 14.437], [2.094, 9.643, 14.387], [7.292, 7.938, 16.223], [6.775, 0.328, 18.16], [2.032, 10.47, 16.363], [8.748, 0.494, 16.298], [6.972, 4.448, 15.506], [4.512, 6.119, 16.695], [8.873, 7.844, 15.576], [4.128, 7.8, 17.384], [6.438, 2.025, 13.123], [4.086, 9.898, 14.955], [10.288, 6.554, 15.66], [9.981, 2.48, 14.995], [5.596, 1.364, 16.014], [6.246, 6.561, 15.923], [3.617, 1.309, 16.324]]}, "structure_after_r2SCAN": {"cell_angstrom": [10.5, 10.5, 29.0], "elements": "O O O O O Si Si O Si Si Si Si O O O O O O Si O O O Si O Si Si O Si Si O O O O O O Si O O O O Si O O O O Si Si Si O O O Si Si Si O O O O O O O Si O O O Si O O Si Si O O Hf Hf O Hf Hf O Hf O O O O O Hf O O O O Hf O O Hf Hf Hf Hf Hf O Hf O O Hf Hf O O O O O O O O Hf O O Hf O Hf O O O O O Hf O O Hf O O O O O Hf O O O O Hf O Hf O O O Hf O O Ge O O O O O O Zr Ge O O O Zr Ge O O Ge O Zr O O O Zr", "tags": "111000101010110100111100010011000101110011101011010100111101110001110000212121122211121111122121111122212111222222222221211111122122211121121222111111111111111111111111", "positions_angstrom": [[8.992, 9.878, 10.372], [1.686, 7.664, 10.05], [4.661, 2.462, 12.538], [3.056, 2.138, 5.226], [9.836, 2.84, 7.519], [6.588, 8.017, 8.476], [9.504, 6.994, 12.306], [6.633, 6.939, 7.272], [3.018, 8.228, 9.35], [5.746, 5.693, 6.784], [6.604, 3.75, 10.796], [9.728, 3.36, 5.965], [10.248, 8.225, 8.637], [0.632, 0.103, 11.645], [7.892, 8.933, 8.321], [2.458, 8.73, 12.672], [4.562, 0.267, 6.394], [6.863, 2.815, 7.459], [7.077, 6.051, 10.866], [-0.003, 2.523, 12.211], [7.21, 2.692, 11.848], [6.631, 7.264, 9.903], [1.737, 2.535, 6.06], [1.404, 1.349, 7.136], [3.181, 6.99, 6.639], [0.362, 6.945, 9.46], [0.522, 5.616, 8.468], [4.098, 9.515, 7.26], [9.584, 10.044, 11.839], [3.598, 6.378, 12.369], [2.936, 9.624, 8.412], [5.341, 8.984, 8.149], [10.031, 4.957, 6.09], [2.598, 1.608, 14.059], [1.696, 6.51, 6.238], [0.905, 1.662, 11.169], [4.047, 8.343, 10.604], [1.091, 8.236, 15.457], [3.284, 7.019, 8.274], [5.412, 4.876, 8.145], [3.778, 7.962, 12.172], [0.529, 1.78, 9.62], [7.792, 4.721, 10.148], [1.871, 3.975, 6.828], [6.005, 0.242, 13.318], [6.883, 3.196, 5.864], [3.09, 2.56, 12.852], [5.154, 9.663, 14.173], [3.531, 8.483, 6.137], [2.772, 4.094, 13.257], [0.426, 2.668, 5.104], [3.742, 5.346, 13.599], [5.512, 3.273, 8.259], [0.095, 1.511, 8.092], [10.07, 6.564, 10.826], [7.911, 6.645, 12.13], [2.421, 2.095, 11.44], [10.103, 6.324, 13.646], [6.562, 4.777, 5.735], [5.024, 8.418, 13.137], [8.75, 0.685, 12.666], [9.25, 9.492, 8.828], [9.449, 0.382, 7.994], [4.343, 6.039, 6.059], [8.344, 2.953, 5.257], [9.779, 1.74, 13.452], [5.67, 2.882, 9.796], [5.832, 5.097, 11.366], [0.892, 5.282, 6.93], [4.426, 1.811, 6.017], [4.299, 2.592, 7.44], [5.72, 2.302, 5.169], [6.876, 2.128, 23.131], [-0.026, 1.08, 19.497], [1.624, 0.985, 23.55], [-0.118, 6.587, 19.341], [3.376, 2.135, 23.131], [4.971, 7.748, 19.431], [-0.198, 1.376, 16.204], [1.621, 6.238, 23.558], [-0.127, 3.388, 21.552], [8.624, 8.678, 23.5], [4.95, 5.172, 19.912], [8.481, 5.257, 16.043], [3.312, 1.369, 19.545], [5.128, 0.984, 23.554], [5.121, 10.294, 19.906], [3.446, 10.657, 17.862], [1.675, 10.529, 19.97], [6.815, 1.188, 19.64], [8.63, 0.352, 19.974], [-0.129, 5.914, 21.744], [3.371, 7.388, 23.128], [1.322, 8.933, 17.41], [8.624, 10.046, 22.022], [5.507, 3.83, 18.501], [6.876, 6.911, 19.566], [5.085, 2.311, 19.853], [8.662, 4.178, 17.971], [6.96, 3.213, 16.84], [8.621, 6.236, 23.561], [-0.127, 2.131, 23.131], [5.125, 10.049, 22.026], [6.94, 5.433, 18.273], [5.123, 6.24, 23.558], [1.63, 5.24, 19.911], [7.374, 2.97, 19.1], [9.831, 2.472, 17.995], [6.876, 0.663, 21.733], [5.123, 3.427, 23.506], [8.624, 3.423, 23.514], [1.623, 10.052, 22.022], [1.62, 8.679, 23.494], [-0.127, 8.64, 21.541], [6.874, 7.385, 23.13], [-0.127, 0.666, 21.736], [8.623, 4.795, 22.039], [6.883, 3.386, 21.552], [5.12, 8.681, 23.5], [0.116, 0.524, 14.228], [3.374, 8.64, 21.542], [0.088, 5.162, 17.63], [1.746, 3.945, 18.061], [3.032, 5.642, 17.829], [9.703, 8.609, 12.558], [5.055, 9.364, 18.071], [1.491, 2.739, 16.446], [6.878, 8.635, 21.544], [3.372, 5.913, 21.745], [3.172, 6.077, 14.971], [3.377, 0.666, 21.738], [5.124, 4.801, 22.036], [1.625, 3.426, 23.506], [0.015, 10.42, 17.896], [6.834, 8.246, 17.826], [1.575, 2.475, 19.431], [-0.128, 7.387, 23.128], [9.052, 4.979, 19.783], [3.272, 6.629, 19.643], [8.622, 0.98, 23.552], [8.692, 7.535, 19.748], [6.875, 5.912, 21.744], [1.621, 4.799, 22.035], [3.375, 3.388, 21.549], [6.02, 9.39, 15.562], [6.824, 1.516, 16.186], [4.971, 4.708, 16.628], [5.244, 4.844, 13.91], [3.612, 2.84, 17.931], [1.724, 7.806, 19.166], [-0.207, 7.639, 17.538], [6.947, 2.631, 14.496], [1.722, 9.738, 14.173], [7.005, 8.028, 16.087], [6.359, 0.552, 17.787], [1.607, 10.635, 16.124], [8.364, 0.75, 16.091], [6.593, 4.627, 15.334], [4.112, 6.32, 16.429], [8.542, 7.942, 15.365], [3.776, 7.989, 17.072], [6.209, 1.944, 13.075], [3.694, 9.989, 14.798], [9.998, 6.635, 15.657], [9.611, 2.687, 14.727], [5.111, 1.547, 15.772], [5.918, 6.708, 15.694], [3.179, 1.484, 16.105]]}, "run_times": ["melt and quench of 2 cells with the learned potential PET-MAD, 64 runs (168 atoms): 2,109 to 6,136 s each on 4 vCPUs (AMD EPYC, Intel Xeon).", "r²SCAN relaxation, 128 runs (168 atoms): 109 to 1,569 s each on 16 vCPUs (AMD EPYC, Intel Xeon).", "HSE06 single point, 4 runs (168 atoms): 424 to 1,477 s each on 16 vCPUs (AMD EPYC, Intel Xeon)."]}